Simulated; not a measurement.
{"formula": "YGaS3", "space_group": "Ama2", "property": "point defect", "of": {"defect": "N on S's site", "site": ["S", "4b", 0.25, 0.2822, 0.2301]}, "method": {"name": "HSE06 supercell at one k-point, with the atoms held where r²SCAN+rVV10 left them after a search in PBEsol, and corrected for its size", "program": "VASP 6.6.1, with our DFT code for the band gap and the permittivities, and pydefect 0.10.1 for the correction", "known_error": "Only two deep acceptors' levels were checked, which were 0.06 and 0.13 eV deeper than measured; it binds localised holes less deeply than our study in r²SCAN, by up to 2 eV in the widest gaps."}, "notes": ["Charges from +3 to −1 were calculated, in a supercell of 50 atoms whose images lie 10.0 Å apart. There, at one mean-value k-point, away from Γ, VASP relaxed 19 defect structures with PBEsol, and then, with r²SCAN+rVV10, the best at each charge that the defect held. A relaxation stops, often at its first step in the second functional, once it is predicted to gain under 4 meV more in the first or 8 meV in the second, and that gain is counted. One that runs out of steps may have up to 50 meV left. The size correction (after Kumagai and Oba) uses a static permittivity of 5.8 to 11.4 by axis. Of three sites it is on the one that is lowest at a charge of −1, by 0.25 and 1.01 eV in PBEsol. Its other charges were started only there, and on another site its levels may differ.", "The remaining notes are on the crystal's structure and ground state.", "The gap in r²SCAN+rVV10 is typically 20 to 30% too narrow, by our tests."], "caution": "Some of these results are doubtful; see the notes after them.", "structure": {"cell": {"a": 3.861, "b": 20.722, "c": 6.328}, "sites": [["Y", "4b", 0.25, 0.1698, 0], ["Ga", "4b", 0.25, 0.3834, 0.0646], ["S", "4b", 0.25, 0.0713, 0.7063], ["S", "4b", 0.25, 0.2822, 0.2301], ["S", "4b", 0.25, 0.39, 0.7133]], "relaxed_in": "r²SCAN+rVV10", "starting_structure": "a calculated one from the Alexandria database"}, "values": {"host_band_gap_eV": 2.85, "stable_charges": null, "transition_levels": [{"charges": "+3/+2", "above_valence_band_eV": null, "below_conduction_band_eV": null}, {"charges": "+2/-1", "above_valence_band_eV": null, "below_conduction_band_eV": null}]}, "ground_state": {"method": "r²SCAN+rVV10", "program": "our DFT code", "energy_above_hull_meV_per_atom": 63, "magnetic_order": "none"}, "notes_on_the_results": {"notes": ["VASP then ran HSE06 on five of the defect's structures and on the perfect cell, with the atoms held. Those are the states that were stable in r²SCAN or might become so, and the hybrid hasn't tested any other charge. The valence-band top is the perfect cell's highest level, moved by r²SCAN's step from its k-point to the true top, and the gap of 2.8 eV is HSE06's by our DFT code.", "As the Fermi level rises through the gap, the defect's charge seems to go from +3 to +2, then −1. (+3/+2) isn't settled, and came out 0.20 eV above the valence-band top and 2.65 eV below the conduction-band bottom. (+2/−1) isn't settled: at a charge of 0, the study in r²SCAN, with self-interaction taken out, traps its hole, and the hybrid binds it less than that study does, and by under 0.6 eV if at all, on a structure from that study. Whatever that state's energy, the charges +1 and −1 cross 0.37 eV above the valence-band top and 2.47 eV below the conduction-band bottom, so the acceptor level is at least that deep. The charge of +2 may not be stable at all, since the state at a charge of 0 may lie lower.", "Counting from the valence-band top, the study from r²SCAN+rVV10's energies, in the same gap, has (+3/0) unsettled at 0.20 eV; (0/−1) at 0.74 eV. That study's energy at a charge of 0 isn't plain r²SCAN's, whose self-interaction tends to spread a carrier. The trapped hole's energy is taken from its orbital, as calculated in the same structure without that carrier.", "At a charge of −1, it has 1 Ga at 1.96 Å and 3 Y at 2.26 to 2.31 Å, where S had 1 Ga at 2.34 Å and 3 Y at 2.76 Å, and one Y atom has moved 0.7 Å towards the defect's site. At a charge of +2, with one unpaired electron and 82% of the atoms' spin on one N and one S, it has 1 S at 1.65 Å, 1 Ga at 1.94 Å and 1 Y at 2.31 Å, where S had 1 Ga at 2.34 Å and 3 Y at 2.76 Å (of which 2 Y are now 3.89 to 5.47 Å away), and lies 2.6 Å off the site, and one Ga atom has moved 1.2 Å away from the defect's site. At a charge of +3, it has 1 S at 1.58 Å, 1 Ga at 2.00 Å and 1 Y at 2.43 Å, where S had 1 Ga at 2.34 Å and 3 Y at 2.76 Å (of which 2 Y are now 4.41 to 5.93 Å away), and lies 3.1 Å off the site, and one Ga atom has moved 1.3 Å away from the defect's site.", "At a charge of +3, HSE06 leaves a force of 0.8 eV/Å, net of any in the perfect cell, on an atom, so that state might gain up to some tenths of an eV by relaxing. With self-interaction taken out, the study in r²SCAN traps a hole 0.74 eV from the valence-band top, at a charge of 0. Methods can differ by half an eV or more on such a carrier, even on one structure.", "That near the valence-band top, and at so high a charge, (+3/+2) may not lie in the gap at all, given the error of the correction for the cell's size.", "These further numbers aren't settled. A state at a charge of 0 isn't counted, since a carrier is bound less than in r²SCAN with its self-interaction taken out. If it is counted, then by HSE06's own states, at +3, +2, +1, 0 and −1, the metastable (0/−1) lies 0.44 eV above the valence-band top, and (+2/−1) lies 0.46 eV above the valence-band top.", "At a charge of +2 and +3 it has moved so far that it is really an interstitial beside a vacancy. Only the nearest neighbours are listed, so longer bonds may be left out.", "HSE06 often makes so wide a gap too narrow, by a few tenths of an eV or, in the widest, by over 2 eV, so levels may lie further from one edge or both than is given, and one just inside the true gap may be missed."]}, "run_times": {"this_property": ["Our DFT code, r²SCAN single point, 2 runs (10 atoms): 8 s (36 k-points) and 15 s (144 k-points) on 4 vCPUs (AMD EPYC).", "Our DFT code, r²SCAN single point with band energies, 2 runs (10 atoms, 36 k-points): 12 s (bands at 9 k-points) and 25 s (bands at 61 k-points) on 4 vCPUs (AMD EPYC).", "Our DFT code, HSE06 single point with band energies (10 atoms, 36 k-points, bands at 1 k-point): 29 s on 16 vCPUs (AMD EPYC).", "Our DFT code, r²SCAN single point with band energies (10 atoms, 72 k-points, bands at 4 k-points): 17 s on 4 vCPUs (Intel Xeon).", "Our DFT code, r²SCAN DFPT Γ-point phonons, permittivity and Born charges with their ground state (10 atoms, 60 k-points, further k-points of its own for the field's response): 22 s on 16 vCPUs (AMD EPYC).", "pydefect, finite-size charge corrections, 31 runs: 2 to 4 s each on 4 vCPUs (AMD EPYC), summing to 79 s.", "Its runs, timed or not, include those on the perfect crystal, and the semilocal search for the defect's structures."]}}